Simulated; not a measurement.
{"formula": "C14H11NO4", "space_group": "C2/c", "property": "refractive index and optical absorption", "method": {"name": "r²SCAN+rVV10 by independent particles, moved to HSE06's gap, without excitons, local fields, phonons or spin–orbit coupling", "program": "dft", "known_error": "In our tests on three crystals of molecules or rare-gas atoms the refractive index was 6 to 9% too high, partly because their relaxed cells are denser than the measured ones."}, "notes": ["Local fields, which are strong in a molecule or a molecular ion, would lower the index most along its bonds, and can halve the birefringence, though they hardly changed a carbonate's.", "The onsets rest on HSE06's gap, which is too narrow in such crystals, and leave out excitons, which lower a real edge and so take back much of that error, or reverse it. In our two tests, that gap lay 0.3 and 0.4 eV above the measured edge of absorption.", "The remaining notes are on the crystal's structure and ground state.", "In a crystal of molecules, the gap in r²SCAN+rVV10 was typically 35 to 45% narrower than by G₀W₀ in our tests."], "values": {"refractive_index_at_long_wavelengths": 1.87, "electronic_permittivity": 3.49, "refractive_index_at_589_nm": 1.98, "refractive_index_at_589_nm_by_polarisation": {"at 56° from c": 1.58, "along b": 2.03, "at 34° from a": 2.27}, "birefringence_at_long_wavelengths": 0.529, "birefringence_at_589_nm": 0.686, "abbe_number": 7.8, "onset_of_direct_absorption_at_1_per_μm_eV": 2.96, "onset_above_band_gap_eV": 0.07, "onset_of_direct_absorption_at_10_per_μm_eV": 3.09, "direct_absorption_at_589_nm_per_μm": 0, "efficiency_of_an_ideal_solar_cell_0.5_μm_thick_by_direct_absorption_percent": 5.1}, "structure": {"cell": {"a": 12.94, "b": 8.384, "c": 11.205, "beta": 112.86}, "sites": [["C", "8f", 0.0595, 0.2049, 0.0653], ["C", "8f", 0.0663, 0.4564, 0.1935], ["C", "8f", 0.1002, 0.3667, 0.107], ["C", "8f", 0.1071, 0.3869, 0.723], ["C", "8f", 0.1753, 0.4345, 0.0589], ["C", "8f", 0.1785, 0.3224, 0.6706], ["C", "8f", 0.2151, 0.4122, 0.5898], ["H", "4e", 0, 0.2654, 0.25], ["H", "8f", 0.0526, 0.0381, 0.9449], ["H", "8f", 0.0848, 0.3162, 0.79], ["H", "8f", 0.203, 0.3632, -0.0033], ["H", "8f", 0.2073, 0.2007, 0.6953], ["H", "8f", 0.2253, 0.1362, 0.4468], ["O", "8f", 0.0016, 0.1275, 0.1107], ["O", "8f", 0.0888, 0.146, 0.9737], ["N", "4e", 0, 0.3866, 0.25]], "relaxed_in": "r²SCAN+rVV10", "starting_structure": "a measured one from the Crystallography Open Database"}, "ground_state": {"method": "r²SCAN+rVV10", "program": "dft", "energy_above_hull_meV_per_atom": 179, "magnetic_order": "none"}, "notes_on_the_results": {"notes": ["Every transition is moved up by 0.67 eV, which makes the least direct gap 2.89 eV, as in HSE06. That is also its band gap.", "The transition across r²SCAN+rVV10's least direct gap, at Γ, is forbidden or nearly so: its Kane energy 2|p|²/m is under 0.01 eV. The first transition at that point whose mean Kane energy is 1 eV or more lies 1.65 eV higher.", "Some polarisation reaches 1 per μm at 2.93 eV, and at 3.26 eV all of them do, a spread of 0.33 eV. The first polarisation lies at 33° from a and the last at 49° from a, 81° apart.", "Up to 10 eV, the mean ε₂, smoothed by 0.1 eV, has 6 peaks, of which the lowest in energy and the most prominent are 3.3 at 3.3 eV, 3.0 at 4.6 eV, 3.2 at 6.0 eV and 1.5 at 9.1 eV.", "Sunlight (AM1.5G) offers 2.5 mA/cm² above the band gap of 2.89 eV, of which a film 500 nm thick on a mirror, with no reflection at its front, absorbs 2.1. With only the radiative loss of a perfect absorber with that gap, a film's efficiency would be 5.1%.", "The remaining notes are on the crystal's structure and ground state.", "Its volume ends 7% smaller than in the measured structure from which it began. The calculation leaves out thermal and zero-point expansion."]}, "run_times": {"this_property": ["HSE06 single point with band energies (60 atoms, 18 k-points, bands at 4 k-points): 35 s on 32 vCPUs (Intel Xeon).", "r²SCAN+rVV10 single point with independent-particle optics (60 atoms, 45 k-points, 236 bands, k·p interpolation between the k-points): 90 s on 16 vCPUs (Intel Xeon).", "r²SCAN+rVV10 single point with independent-particle optics (60 atoms, 45 k-points, 1 k-point for the optics, 77 empty bands): 16 s on 16 vCPUs (AMD EPYC).", "Together these used 47 vCPU-minutes."]}}